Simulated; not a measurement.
{"series": "A surface atom desorbs with its end groups (the surface: bare amorphous HfO₂; the earlier steps: 4 × HX on one Hf; what leaves with it: X₄; the atom: Hf)", "what_changes": "the halogen X", "about": "These values are gathered from the members' own records, and the series may have further members that aren't given here. A pair of members is compared in the methods that have both. The methods disagree on it if two put it in opposite orders, each by more than any stated margin, and it's otherwise too close to tell if one is within that margin. Signs are counted likewise. A percentage is null where the mean size is within the margin. Agreement between methods doesn't show that they're right.", "quantities": [{"quantity": "the largest rise on the whole way from the reactants to the products, any desorption included, in eV", "methods_and_checks": ["Plane-wave PAW DFT on slabs in the DFT code, with no zero-point terms. A learned potential proposed the structures, r²SCAN+rVV10 converged them, and any other method is a single point on those. This sort of step hasn't been checked against measurements. Where 17 saddles from the same search were set against experiments, mostly for small molecules on silicon and metals, r²SCAN+rVV10's energy from the gas was off by 0.38 eV on average (70% of their mean size), and too low in 16. RPBE has no dispersion term, so can put a state that dispersion binds, as it does a large adsorbed molecule, far too high. The methods' agreement is therefore also counted without it."], "members": [{"member": "F", "note": "Its own record lists a doubt. It's at Hf79, which its earlier steps chose, so other members may be at other sites of the glass.", "r²SCAN+rVV10": 4.04, "HSE06-D3(BJ)": 3.71, "rev-vdW-DF2": 3.21, "RPBE": 1.19, "ωB97M-V": 4.2}, {"member": "Br", "note": "Its own record lists a doubt. It's at Hf84, which its earlier steps chose, so other members may be at other sites of the glass.", "r²SCAN+rVV10": 2.61, "HSE06-D3(BJ)": 2.91, "rev-vdW-DF2": 2.16, "RPBE": 0.83, "ωB97M-V": 2.83}], "agreement": {"margin": 0.03, "all methods but RPBE": {"on_each_member's_sign": {"agree": 2, "disagree": 0}, "on_each_pair's_order": {"agree": 1, "disagree": 0}}, "all methods": {"on_each_member's_sign": {"agree": 2, "disagree": 0}, "on_each_pair's_order": {"agree": 1, "disagree": 0}}, "HSE06-D3(BJ) against r²SCAN+rVV10": {"on_each_member's_sign": {"agree": 2, "disagree": 0}, "on_each_pair's_order": {"agree": 1, "disagree": 0}, "mean_difference": -0.015, "mean_absolute_difference_as_percent_of_the_mean_size": 9.5, "mean_absolute_difference_in_changes_between_members_as_percent_of_their_mean_size": 44.1}, "rev-vdW-DF2 against r²SCAN+rVV10": {"on_each_member's_sign": {"agree": 2, "disagree": 0}, "on_each_pair's_order": {"agree": 1, "disagree": 0}, "mean_difference": -0.64, "mean_absolute_difference_as_percent_of_the_mean_size": 19.2, "mean_absolute_difference_in_changes_between_members_as_percent_of_their_mean_size": 26.6}, "ωB97M-V against r²SCAN+rVV10": {"on_each_member's_sign": {"agree": 2, "disagree": 0}, "on_each_pair's_order": {"agree": 1, "disagree": 0}, "mean_difference": 0.19, "mean_absolute_difference_as_percent_of_the_mean_size": 5.7, "mean_absolute_difference_in_changes_between_members_as_percent_of_their_mean_size": 4.2}, "RPBE against r²SCAN+rVV10": {"on_each_member's_sign": {"agree": 2, "disagree": 0}, "on_each_pair's_order": {"agree": 1, "disagree": 0}, "mean_difference": -2.31, "mean_absolute_difference_as_percent_of_the_mean_size": 69.6, "mean_absolute_difference_in_changes_between_members_as_percent_of_their_mean_size": 74.8}}}, {"quantity": "the reaction energy, in eV", "methods_and_checks": ["Plane-wave PAW DFT on slabs in the DFT code, with no zero-point terms. A learned potential proposed the structures, r²SCAN+rVV10 converged them, and any other method is a single point on those. This sort of step hasn't been checked against measurements. Where 17 saddles from the same search were set against experiments, mostly for small molecules on silicon and metals, r²SCAN+rVV10's energy from the gas was off by 0.38 eV on average (70% of their mean size), and too low in 16. RPBE has no dispersion term, so can put a state that dispersion binds, as it does a large adsorbed molecule, far too high. The methods' agreement is therefore also counted without it."], "members": [{"member": "F", "note": "Its own record lists a doubt. It's at Hf79, which its earlier steps chose, so other members may be at other sites of the glass.", "r²SCAN+rVV10": 4.04, "HSE06-D3(BJ)": 3.71, "rev-vdW-DF2": 3.21, "RPBE": 1.19, "ωB97M-V": 4.2}, {"member": "Br", "note": "Its own record lists a doubt. It's at Hf84, which its earlier steps chose, so other members may be at other sites of the glass. This value counts from a form of the surface 0.20 eV below the prepared one in r²SCAN+rVV10. ", "r²SCAN+rVV10": 2.54, "HSE06-D3(BJ)": 2.95, "rev-vdW-DF2": 2.02, "RPBE": 0.31, "ωB97M-V": 2.75}], "agreement": {"margin": 0.03, "all methods but RPBE": {"on_each_member's_sign": {"agree": 2, "disagree": 0}, "on_each_pair's_order": {"agree": 1, "disagree": 0}}, "all methods": {"on_each_member's_sign": {"agree": 2, "disagree": 0}, "on_each_pair's_order": {"agree": 1, "disagree": 0}}, "HSE06-D3(BJ) against r²SCAN+rVV10": {"on_each_member's_sign": {"agree": 2, "disagree": 0}, "on_each_pair's_order": {"agree": 1, "disagree": 0}, "mean_difference": 0.04, "mean_absolute_difference_as_percent_of_the_mean_size": 11.2, "mean_absolute_difference_in_changes_between_members_as_percent_of_their_mean_size": 49.3}, "rev-vdW-DF2 against r²SCAN+rVV10": {"on_each_member's_sign": {"agree": 2, "disagree": 0}, "on_each_pair's_order": {"agree": 1, "disagree": 0}, "mean_difference": -0.675, "mean_absolute_difference_as_percent_of_the_mean_size": 20.5, "mean_absolute_difference_in_changes_between_members_as_percent_of_their_mean_size": 20.7}, "ωB97M-V against r²SCAN+rVV10": {"on_each_member's_sign": {"agree": 2, "disagree": 0}, "on_each_pair's_order": {"agree": 1, "disagree": 0}, "mean_difference": 0.185, "mean_absolute_difference_as_percent_of_the_mean_size": 5.6, "mean_absolute_difference_in_changes_between_members_as_percent_of_their_mean_size": 3.3}, "RPBE against r²SCAN+rVV10": {"on_each_member's_sign": {"agree": 2, "disagree": 0}, "on_each_pair's_order": {"agree": 1, "disagree": 0}, "mean_difference": -2.54, "mean_absolute_difference_as_percent_of_the_mean_size": 77.2, "mean_absolute_difference_in_changes_between_members_as_percent_of_their_mean_size": 41.3}}}]}